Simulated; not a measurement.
{"formula": "MgPd4Au3", "space_group": "I4/mmm", "property": "electric field gradients and quadrupole couplings", "method": {"name": "r²SCAN", "program": "our DFT code", "known_error": "These runs use's own PAW data, which differ from the ground state's."}, "notes": ["The gradients are for atoms at rest. Vzz is the tensor's principal value of largest size. A coupling is the size of eQVzz/h, for the isotope's tabulated quadrupole moment Q (Stone, IAEA, INDC(NDS)-0833, 2021). A site's number counts its element's sites in the structure's order.", "Spin–orbit coupling is left out, which can move the gradients at and beside Au. In our tests it moved some heavy elements' by next to nothing, and Bi's in Bi₂Se₃ by over half."], "caution": "Some of these results are doubtful; see the notes after them.", "values": {"sites": {"Mg": {"Vzz_1e21_V_per_m2": -0.17, "asymmetry": 0.0, "isotope": "25Mg", "quadrupole_coupling_size_MHz": 0.836, "highest_NQR_line_MHz": 0.251}, "Pd": {"Vzz_1e21_V_per_m2": -2.31, "asymmetry": 0.24, "isotope": "105Pd", "quadrupole_coupling_size_MHz": 36.9, "highest_NQR_line_MHz": 10.9}, "Au1": {"Vzz_1e21_V_per_m2": -10.4, "asymmetry": 0.0, "Vzz_axis": "along c", "isotope": "197Au", "quadrupole_coupling_size_MHz": 138, "highest_NQR_line_MHz": 68.9}, "Au2": {"Vzz_1e21_V_per_m2": -0.69, "asymmetry": 0.0, "Vzz_axis": "along c", "isotope": "197Au", "quadrupole_coupling_size_MHz": 9.13, "highest_NQR_line_MHz": 4.56}}}, "structure": {"cell": {"a": 4.035, "c": 15.687}, "sites": [["Mg", "2a", 0, 0, 0], ["Pd", "8g", 0, 0.5, 0.1224], ["Au", "2b", 0, 0, 0.5], ["Au", "4e", 0, 0, 0.2511]], "relaxed_in": "r²SCAN", "starting_structure": "a calculated one from the Alexandria database"}, "ground_state": {"method": "r²SCAN", "program": "our DFT code", "energy_above_hull_meV_per_atom": 11, "magnetic_order": "none"}, "notes_on_the_results": {"notes": ["At Au2, a coarser mesh of k-points changes the gradient by 9%.", "By Löwdin's projections in our DFT code, Au1's d orbitals hold 9.75 electrons, and dxy + dx²−y² − (dxz + dyz)/2 − dz² is +0.01, with z along the axis of Vzz; Au2's d orbitals hold 9.74 electrons, and dxy + dx²−y² − (dxz + dyz)/2 − dz² is −0.01, with z along the axis of Vzz. These counts move charge from anions to cations, so they compare only between sites with like neighbours, and to about 0.03 electron. A positive imbalance makes Vzz more positive, but uneven p orbitals, which aren't counted, often outweigh it.", "The gradient at Pd is what is left of large parts that cancel. In our repeats of gradients over 0.3 × 10²¹ V/m² that passed our other checks, our DFT code's and VASP's sizes differed by over a quarter at 3 of 36 sites of Pd.", "The gradient at Au1 and Au2 is less sure than the known error says. Those of linear gold(I) were 11 to 38% too small, and those of square-planar gold(III) up to 1.9 mm/s off, most of all where the measured one is near zero.", "At Mg and Pd, a coarser mesh of k-points may change the gradient by up to a quarter, or by 0.04 × 10²¹ V/m² where it is small."]}, "run_times": {"this_property": ["Our DFT code, r²SCAN single point with electric field gradients (8 atoms, 3,087 k-points): 1.8 min on 4 vCPUs (Intel Xeon).", "Our DFT code, r²SCAN single point with electric field gradients on a coarser k-mesh as a check (8 atoms, 1,600 k-points): 44 s on 4 vCPUs (Intel Xeon).", "Our DFT code, r²SCAN single point (8 atoms, 800 k-points): 19 s on 4 vCPUs (AMD EPYC).", "Together these used 11 vCPU-minutes."]}}